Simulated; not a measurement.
{"formula": "FrLi3Cl4", "space_group": "Cmcm", "property": "relaxed structure and formation energy", "method": {"name": "r²SCAN", "program": "dft", "known_error": "On oxides and halides in our tests, it missed measured formation enthalpies by 0.07 eV per atom and volumes by 1% on average."}, "notes": ["The values with spin–orbit coupling rest on a further run, with no atom moved. All the others leave it out.", "The hull is built from a list of measured and predicted phases of these elements, in the same method. Most of those were relaxed by a learned potential and then loosely by DFT, which in a few left the potential's cell as it was.", "A label such as Li1 counts that element's sites, in the structure's order.", "The formation energy is relative to bcc Fr (a calculated form, as the solid has never been made), bcc Li and Cl₂ molecules.", "Our list of phases has no other structure of this formula, so none was compared.", "Nearly all the compounds of Fr from which the hull is built are copies of like elements' compounds, so a missing competing phase is likelier than usual.", "Francium has no stable isotope, so this crystal is radioactive.", "The gap of a halide in r²SCAN is typically 25 to 35% too narrow, by our tests."], "structure": {"cell": {"a": 4.686, "b": 30.836, "c": 5.169}, "sites": [["Fr", "4c", 0, 0.1526, 0.25], ["Li", "4c", 0, 0.0319, 0.25], ["Li", "4c", 0, 0.2739, 0.25], ["Li", "4c", 0, 0.4297, 0.25], ["Cl", "4c", 0, 0.3507, 0.25], ["Cl", "4c", 0, 0.5588, 0.25], ["Cl", "4c", 0, 0.7469, 0.25], ["Cl", "4c", 0, 0.955, 0.25]], "relaxed_in": "r²SCAN", "before_relaxation": {"source": "a guess, made by putting other elements into another crystal's structure, with its cell estimated from like compounds, by learned potentials and a fit to DFT's volumes", "space_group": "Cmcm", "cell": {"a": 4.75, "b": 30.718, "c": 5.094}, "sites": [["Fr", "4c", 0, 0.1522, 0.25], ["Li", "4c", 0, 0.0325, 0.25], ["Li", "4c", 0, 0.2726, 0.25], ["Li", "4c", 0, 0.4292, 0.25], ["Cl", "4c", 0, 0.35, 0.25], ["Cl", "4c", 0, 0.5593, 0.25], ["Cl", "4c", 0, 0.747, 0.25], ["Cl", "4c", 0, 0.9542, 0.25]]}}, "values": {"formation_energy_eV_per_atom": -2.086, "energy_above_hull_meV_per_atom": 25, "band_gap_eV": 6.0, "gap_is_direct": true, "least_direct_gap_eV": 6.0, "density_g_per_cm3": 3.43, "volume_Å3_per_atom": 23.34, "magnetic_order": "none", "formation_energy_with_spin_orbit_eV_per_atom": -2.086, "band_gap_with_spin_orbit_eV": 5.95, "least_direct_gap_with_spin_orbit_eV": 5.95, "dimensions_of_bonding": 3, "is_polar": false, "nearest_neighbours_Å": {"Li–Cl": 2.37, "Fr–Cl": 3.49}, "neighbours": {"Fr": "10 Cl at 3.49 to 4.04 Å and 2 Li at 3.72 and 3.74 Å [2 more Cl at 4.21 Å]", "Li1, Li2 and Li3": "5 Cl at 2.37 to 2.66 Å [LiCl₅ square pyramid]", "Cl1": "2 Li at 2.37 and 2.44 Å (180° apart) and 4 Fr at 3.49 Å", "Cl2": "4 Li (2 at 2.49 and 2 at 2.61 Å) and 2 Fr at 3.72 Å", "Cl3": "4 Li (2 at 2.49 and 2 at 2.66 Å) and 4 Fr (2 at 3.73 and 2 at 4.04 Å)", "Cl4": "5 Li (1 at 2.37, 2 at 2.47 and 2 at 2.62 Å)"}, "shortest_distances_of_other_pairs_Å": {"Li–Li": 3.25}, "lowest_mixture_of_other_formulas": [{"formula": "FrLi2Cl3", "space_group": "Pbcn", "share_of_atoms": 0.75, "formation_energy_eV_per_atom": -2.123, "structure_is_by_analogy": true}, {"formula": "LiCl", "space_group": "Fm-3m", "share_of_atoms": 0.25, "formation_energy_eV_per_atom": -2.071, "structure_is_from": "the Materials Project"}], "energy_above_that_mixture_meV_per_atom": 25}, "notes_on_the_results": {"notes": ["DFT reaches this structure both by itself and after a learned potential has taken the relaxation's first steps. No distortion of lower symmetry was looked for, except any that an order of spins or orbitals brings, so the crystal may be unstable against one.", "Through its 5 Cl, Li1 shares edges with 6 Li, and corners with 6 Li (Li–Cl–Li 108 to 162°). Through its 5 Cl, Li2 shares edges with 4 Li, and corners with 5 Li (Li–Cl–Li 141 to 180°). Through its 5 Cl, Li3 shares edges with 4 Li, and corners with 7 Li (Li–Cl–Li 108 to 180°). That count leaves out Fr.", "The relaxed crystal is itself among the listed phases, one built by analogy with a form of CsLi₃Cl₄.", "No moments survive from a start with parallel spins.", "The band gap is direct, at Γ."]}, "run_times": {"relaxation_and_ground_state": ["The learned potential PET-MAD, first guess at the structure, which DFT may not use (16 atoms): 9 s on 4 vCPUs (AMD EPYC).", "r²SCAN single point, 4 runs (16 atoms): from 14 s (20 k-points) to 58 s (30 k-points, spin-polarised) on 4 vCPUs (Intel Xeon), summing to 2.7 min.", "r²SCAN relaxation, 2 runs (16 atoms): 47 s (20 k-points, 3 steps) and 2.0 min (30 k-points, 11 steps) on 4 vCPUs (Intel Xeon).", "r²SCAN single point with band energies (16 atoms, 30 k-points, bands at 43 k-points): 13 s on 16 vCPUs (Intel Xeon).", "r²SCAN single point with band energies (16 atoms, 30 k-points, bands at 9 k-points): 20 s on 4 vCPUs (Intel Xeon).", "r²SCAN+SOC single point with band energies (16 atoms, 20 k-points, bands at 9 k-points): 51 s on 16 vCPUs (Intel Xeon).", "Together these used 41 vCPU-minutes."]}}